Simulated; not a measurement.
{"material": "amorphous SiO₂/largely crystalline HfO₂ with an oxide layer of 75% Mo and 25% Tc", "family": "dipole layers between amorphous silica and largely crystalline hafnia", "design": {"dopant": "Tc", "codopant": "Mo", "share": 75}, "added_cations_1e14_per_cm2": {"Mo": 5.44, "Tc": 1.81}, "method": "Learned potentials made this structure. NEP89 quenched the two films, and PET-MAD relaxed them, and then, with every mass set to 25 u, melted the middle of the stack at 5000 K, held it at 3200 K for 4.5 ps, cooled it to 1400 K in 9 ps and then to 100 K, and relaxed it. r²SCAN at 500 eV (PAW, Γ point, dipole correction) then relaxed it for up to 12 steps, towards 0.12 eV/Å. Atoms tagged 0 stayed where the potentials put them, and those tagged 2 moved as one body. The undoped stacks' and crystalline oxides' values were calculated beforehand in the DFT code, with the same PAW files. A threshold shift is the vacuum step of a blank, which is the same stack with a layer of HfO₂, less this stack's. In trials with Tc alone, no chain of bonds joined the silica to the hafnia in 8 of 11 cells. The shift of such a cell is that of two separate faces with the oxide between them, and not of a bonded gate stack.", "check_against_measurements": "This method missed its check: for six elements, differences between mean shifts were 0.32 V off, where 0.25 was allowed and predicting no change gives 0.44. That supports a large change's direction, and not its size. The other quantities are unchecked. No measured shift was compared for Mo. No measured shift was compared for Tc.", "limits": "There is no silicon channel, gate metal or fixed charge, and the layer was put at the interface by hand. The potentials have no explicit long-range electrostatics. PET-MAD's energies favour large dipoles more than r²SCAN's do, so it probably exaggerates differences between layers. The slab's free faces can set its gap. The melt's height is fixed by an assumed volume for each oxide, which the added thickness mostly repeats.", "note": "This is one small glass. Its step scatters from glass to glass by 0.6 to 1.2 V, depending on the layer, so only the mean of many is a prediction. A state's shares are as the DFT code divides it among the atoms, and another division would give other shares.", "zero_of_the_shifts": "The blank only adds HfO₂ to HfO₂, which should shift nothing, yet its vacuum step lies 0.26 ± 0.05 V from that of the stack with no layer, for an unknown cause. So the zero of these shifts is unsure by about that much, and those from the blank were mostly more negative than the measured ones.", "r2SCAN": {"vacuum_step_hafnia_less_silica_eV": -0.494, "slab_gap_eV": 0.822, "highest_filled_state_shares": {"O": 0.94, "Si": 0.0, "Hf": 0.06, "Mo": 0.0, "Tc": 0.0}, "lowest_empty_state_shares": {"O": 0.45, "Si": 0.0, "Hf": 0.03, "Mo": 0.01, "Tc": 0.51}, "threshold_shift_V": -0.872, "largest_force_left_eV_per_angstrom": 0.059, "dopants": {"Mo": {"effective_coordination_number": 3.9, "oxygen_bond_angstrom": 1.78, "share_of_its_oxygens_on_Si": 0.33, "share_of_its_oxygens_on_Hf": 0.25}, "Tc": {"effective_coordination_number": 4.0, "oxygen_bond_angstrom": 1.728, "share_of_its_oxygens_on_Si": 0.0, "share_of_its_oxygens_on_Hf": 0.38}}, "Si_O_Si_bridges": 44, "oxygens_on_one_Si": 8, "O_O_bonds": 0}, "structure_from_the_learned_potentials": {"cell_angstrom": [10.5, 10.5, 31.0], "elements": "O O O O O Si Si O Si Si Si Si O O O O O O Si O O O Si O Si Si O Si Si O O O O O O Si O O O O Si O O O O Si Si Si O O O Si Si Si O O O O O O O Si O O O Si O O Si Si O O Hf O O O Hf Hf O O O O Hf O O Hf O O Hf O Hf O O O Hf O O O O O Hf Hf O O O O O O O Hf O O O O O O O Hf Hf Hf Hf O O O O O Hf O O Hf Hf O O Hf Hf O O Hf Hf O Hf Hf O O O Mo O Mo O O O Mo Mo O Tc O O O O Mo O O O O O O O Mo O Tc O O O O O O O", "tags": "000111011101001011000011101100111010001100010100101011000010011110001111122112112121112111222211122221122222211211121122211122222212112112111221111111111111111111111111111111111", "positions_angstrom": [[0.65, 7.372, 8.55], [7.923, 1.244, 8.779], [8.606, 9.774, 5.766], [10.036, 1.022, 13.69], [3.268, 9.605, 10.224], [7.167, 7.232, 9.86], [7.054, 9.508, 6.208], [6.771, 5.945, 10.801], [8.204, 2.842, 9.12], [6.098, 4.451, 10.87], [3.577, 5.791, 7.141], [4.923, 9.531, 10.471], [9.646, 9.429, 8.073], [1.666, 3.479, 5.214], [8.693, 7.893, 10.052], [0.365, 2.667, 7.312], [0.171, 2.878, 12.063], [4.564, 4.388, 10.29], [6.63, 6.561, 6.944], [2.725, 1.775, 6.835], [2.504, 6.864, 6.542], [7.392, 6.573, 8.388], [0.737, 1.531, 12.724], [3.25, 9.965, 13.719], [6.147, 2.585, 13.333], [6.426, 0.661, 8.516], [5.502, 0.387, 9.788], [0.296, 3.768, 10.732], [10.016, 9.482, 6.505], [9.395, 3.806, 5.441], [9.635, 3.202, 9.784], [1.829, 3.674, 10.136], [5.224, 9.673, 12.035], [0.58, 0.2, 6.322], [6.776, 7.456, 14.415], [1.262, 1.297, 7.325], [8.175, 3.65, 7.754], [7.003, 2.709, 5.515], [6.989, 3.387, 10.031], [1.453, 0.652, 11.552], [0.353, 3.848, 6.165], [1.536, 0.612, 8.754], [5.041, 6.431, 7.232], [1.948, 2.054, 13.738], [3.737, 4.37, 6.395], [1.311, 5.979, 12.123], [5.783, 1.675, 5.824], [3.136, 2.977, 5.83], [6.08, 3.036, 14.862], [4.432, 2.27, 5.097], [1.2, 7.459, 12.762], [7.929, 3.869, 6.167], [3.021, 4.82, 10.042], [1.746, 10.282, 10.174], [6.676, 9.743, 7.781], [6.801, 7.912, 6.039], [5.627, 1.62, 7.458], [6.175, 0.134, 5.382], [0.097, 5.324, 11.25], [0.434, 5.36, 6.782], [0.163, 8.031, 6.089], [10.066, 8.405, 9.266], [0.552, 9.182, 10.292], [7.54, 1.731, 13.123], [5.87, 8.261, 9.987], [0.928, 6.899, 6.995], [2.892, 5.455, 8.572], [7.207, 5.324, 6.057], [4.744, 0.011, 13.319], [8.481, 1.015, 14.26], [1.467, 4.997, 13.456], [8.059, 1.708, 15.695], [10.245, 2.571, 20.616], [1.591, 0.165, 23.89], [10.335, 8.27, 25.9], [6.779, 3.985, 21.915], [4.939, 9.974, 18.043], [3.338, 1.581, 24.374], [1.627, 6.556, 20.335], [10.387, 4.049, 21.997], [6.839, 0.212, 25.845], [9.083, 9.164, 19.872], [10.336, 6.83, 24.377], [6.762, 1.35, 22.191], [5.046, 1.326, 20.107], [8.548, 5.278, 21.703], [5.086, 7.944, 24.087], [5.622, 8.726, 16.658], [1.583, 10.459, 21.766], [3.364, 1.337, 22.168], [5.087, 9.418, 25.475], [8.598, 5.416, 23.891], [3.337, 0.212, 25.847], [8.584, 7.942, 24.089], [3.36, 2.541, 20.455], [1.094, 0.849, 16.796], [3.346, 6.567, 22.286], [6.833, 8.27, 25.903], [5.087, 2.696, 24.083], [6.839, 5.461, 25.846], [5.087, 4.167, 25.474], [1.613, 5.175, 21.808], [8.993, 6.482, 20.224], [10.34, 5.461, 25.85], [3.337, 5.462, 25.848], [3.338, 8.272, 25.901], [8.598, 0.164, 23.891], [1.59, 5.414, 23.891], [10.339, 0.21, 25.848], [10.441, 7.75, 20.664], [10.386, 1.314, 22.246], [8.588, 2.693, 24.088], [3.392, 9.287, 22.098], [5.238, 1.222, 16.938], [4.547, 9.225, 19.814], [1.587, 7.943, 24.09], [6.826, 6.458, 22.252], [3.253, 7.858, 20.67], [3.336, 6.832, 24.376], [6.835, 6.832, 24.377], [1.588, 9.417, 25.476], [1.51, 3.899, 20.073], [1.081, 9.263, 15.098], [3.391, 4.036, 21.799], [5.092, 0.169, 23.89], [10.339, 3.02, 25.898], [8.588, 9.416, 25.476], [6.836, 3.022, 25.9], [1.59, 2.693, 24.086], [1.59, 4.166, 25.475], [8.509, 10.329, 21.796], [3.34, 3.021, 25.9], [4.707, 6.409, 20.126], [5.204, 5.268, 21.774], [6.836, 1.583, 24.375], [10.426, 6.561, 22.314], [1.607, 1.403, 20.299], [8.591, 4.166, 25.475], [5.131, 10.408, 21.702], [1.166, 5.49, 17.896], [6.925, 2.572, 20.463], [10.339, 1.58, 24.374], [5.088, 5.417, 23.889], [8.59, 3.768, 20.263], [6.61, 6.408, 18.169], [6.489, 2.47, 16.676], [1.273, 3.589, 16.111], [2.712, 8.128, 13.765], [3.916, 6.09, 17.609], [3.028, 9.51, 17.309], [4.867, 1.599, 13.018], [2.104, 3.694, 14.578], [8.575, 9.612, 18.186], [6.803, 9.358, 21.69], [1.369, 9.706, 16.726], [2.867, 7.344, 15.252], [6.08, 3.889, 12.381], [10.439, 2.914, 18.374], [5.697, 4.019, 17.154], [5.241, 5.46, 18.46], [1.617, 9.049, 20.262], [7.273, 2.391, 18.249], [5.253, 3.948, 19.87], [2.628, 5.892, 11.192], [2.98, 3.062, 18.264], [9.259, 0.564, 17.741], [8.219, 8.569, 16.686], [6.889, 8.859, 15.309], [3.698, 4.03, 14.899], [1.381, 3.856, 18.162], [3.965, 7.444, 12.878], [0.227, 8.859, 17.716], [5.709, 10.14, 14.55], [8.22, 9.914, 14.434], [8.598, 1.266, 20.386], [10.287, 9.27, 22.052], [6.892, 10.077, 18.543]]}, "structure_after_r2SCAN": {"cell_angstrom": [10.5, 10.5, 31.0], "elements": "O O O O O Si Si O Si Si Si Si O O O O O O Si O O O Si O Si Si O Si Si O O O O O O Si O O O O Si O O O O Si Si Si O O O Si Si Si O O O O O O O Si O O O Si O O Si Si O O Hf O O O Hf Hf O O O O Hf O O Hf O O Hf O Hf O O O Hf O O O O O Hf Hf O O O O O O O Hf O O O O O O O Hf Hf Hf Hf O O O O O Hf O O Hf Hf O O Hf Hf O O Hf Hf O Hf Hf O O O Mo O Mo O O O Mo Mo O Tc O O O O Mo O O O O O O O Mo O Tc O O O O O O O", "tags": "000111011101001011000011101100111010001100010100101011000010011110001111122112112121112111222211122221122222211211121122211122222212112112111221111111111111111111111111111111111", "positions_angstrom": [[0.65, 7.372, 8.55], [7.923, 1.244, 8.779], [8.606, 9.774, 5.766], [10.33, 0.924, 13.696], [3.313, 9.546, 10.178], [7.19, 7.205, 9.874], [7.054, 9.508, 6.208], [6.803, 5.908, 10.812], [8.21, 2.846, 9.124], [6.124, 4.411, 10.898], [3.577, 5.791, 7.141], [4.959, 9.514, 10.468], [9.646, 9.429, 8.073], [1.666, 3.479, 5.214], [8.718, 7.87, 10.055], [0.365, 2.667, 7.312], [0.256, 2.816, 12.054], [4.565, 4.399, 10.375], [6.63, 6.561, 6.944], [2.725, 1.775, 6.835], [2.504, 6.864, 6.542], [7.392, 6.573, 8.388], [0.942, 1.514, 12.692], [3.498, 9.891, 13.838], [6.46, 2.537, 13.414], [6.426, 0.661, 8.516], [5.506, 0.382, 9.78], [0.313, 3.783, 10.775], [10.016, 9.482, 6.505], [9.395, 3.806, 5.441], [9.619, 3.254, 9.83], [1.839, 3.71, 10.156], [5.314, 9.714, 12.006], [0.58, 0.2, 6.322], [7.321, 7.225, 14.866], [1.262, 1.297, 7.325], [8.175, 3.65, 7.754], [7.003, 2.709, 5.515], [6.953, 3.371, 9.978], [1.62, 0.633, 11.514], [0.353, 3.848, 6.165], [1.536, 0.612, 8.754], [5.041, 6.431, 7.232], [2.186, 2.068, 13.633], [3.737, 4.37, 6.395], [1.388, 5.994, 12.17], [5.783, 1.675, 5.824], [3.136, 2.977, 5.83], [6.609, 3.165, 14.88], [4.432, 2.27, 5.097], [1.328, 7.443, 12.879], [7.929, 3.869, 6.167], [3.036, 4.847, 10.053], [1.807, 10.251, 10.144], [6.676, 9.743, 7.781], [6.801, 7.912, 6.039], [5.627, 1.62, 7.458], [6.175, 0.134, 5.382], [0.133, 5.321, 11.36], [0.434, 5.36, 6.782], [0.163, 8.031, 6.089], [10.078, 8.409, 9.27], [0.582, 9.185, 10.284], [7.824, 1.65, 13.129], [5.903, 8.238, 9.994], [0.928, 6.899, 6.995], [2.892, 5.455, 8.572], [7.207, 5.324, 6.057], [5.008, -0.127, 13.435], [8.78, 0.896, 14.234], [1.685, 4.951, 13.426], [8.407, 1.546, 15.689], [10.88, 2.519, 20.616], [2.246, 0.132, 23.908], [10.99, 8.238, 25.918], [7.418, 3.944, 21.889], [5.534, 10.128, 18.303], [3.993, 1.549, 24.392], [2.266, 6.531, 20.34], [11.073, 4.01, 21.954], [7.494, 0.179, 25.863], [9.681, 9.16, 19.909], [10.991, 6.798, 24.395], [7.365, 1.324, 22.134], [5.579, 1.167, 19.986], [9.19, 5.264, 21.709], [5.741, 7.912, 24.105], [6.239, 8.828, 16.924], [2.231, 10.422, 21.788], [4.058, 1.321, 22.167], [5.742, 9.385, 25.493], [9.253, 5.384, 23.909], [3.992, 0.18, 25.864], [9.239, 7.91, 24.107], [4.021, 2.519, 20.524], [1.781, 0.93, 16.907], [3.984, 6.54, 22.308], [7.488, 8.238, 25.921], [5.742, 2.664, 24.101], [7.494, 5.428, 25.864], [5.742, 4.135, 25.492], [2.26, 5.174, 21.847], [9.649, 6.453, 20.229], [10.995, 5.429, 25.868], [3.992, 5.43, 25.866], [3.993, 8.24, 25.919], [9.253, 0.132, 23.909], [2.244, 5.382, 23.909], [10.994, 0.178, 25.866], [11.079, 7.734, 20.655], [11.02, 1.284, 22.243], [9.242, 2.661, 24.106], [4.027, 9.261, 22.137], [5.733, 1.233, 16.907], [5.296, 9.084, 19.926], [2.242, 7.91, 24.108], [7.47, 6.408, 22.258], [3.902, 7.813, 20.709], [3.991, 6.8, 24.394], [7.49, 6.799, 24.395], [2.242, 9.385, 25.494], [2.278, 3.921, 20.034], [1.565, 9.236, 15.333], [4.012, 3.998, 21.876], [5.747, 0.136, 23.908], [10.994, 2.988, 25.916], [9.243, 9.384, 25.494], [7.49, 2.989, 25.917], [2.245, 2.661, 24.104], [2.245, 4.134, 25.493], [9.171, 10.302, 21.811], [3.994, 2.988, 25.918], [5.318, 6.311, 20.164], [5.848, 5.21, 21.814], [7.491, 1.551, 24.393], [11.075, 6.541, 22.316], [2.257, 1.407, 20.313], [9.246, 4.134, 25.493], [5.797, 10.334, 21.751], [1.864, 5.507, 17.858], [7.575, 2.565, 20.424], [10.994, 1.548, 24.392], [5.743, 5.385, 23.907], [9.23, 3.73, 20.278], [7.282, 6.238, 18.206], [6.956, 2.485, 16.662], [1.746, 3.632, 16.095], [2.915, 8.055, 13.825], [4.596, 6.282, 17.631], [3.653, 9.536, 17.425], [5.201, 1.482, 13.35], [2.444, 3.679, 14.497], [9.185, 9.787, 18.256], [7.477, 9.312, 21.787], [1.989, 9.775, 16.898], [3.148, 7.156, 15.233], [6.212, 3.757, 12.373], [11.048, 3.011, 18.387], [6.072, 3.998, 17.171], [5.818, 5.442, 18.456], [2.294, 9.041, 20.286], [7.812, 2.481, 18.206], [5.793, 3.83, 19.904], [2.633, 5.971, 11.143], [3.581, 3.097, 18.05], [9.923, 0.703, 17.752], [8.82, 8.752, 16.797], [7.331, 8.777, 15.468], [4.074, 3.974, 14.644], [2.031, 3.876, 18.191], [4.105, 7.426, 12.814], [0.859, 8.998, 17.945], [5.982, 9.718, 14.526], [8.521, 9.796, 14.378], [9.252, 1.237, 20.368], [10.952, 9.243, 22.066], [7.514, 10.284, 18.628]]}, "run_times": ["melt and quench of 2 cells with the learned potential PET-MAD, 64 runs (177 atoms): 2,484 to 8,202 s each on 4 vCPUs (AMD EPYC, Intel Xeon).", "r²SCAN relaxation, 128 runs (177 atoms): 149 to 1,150 s each on 16 vCPUs (AMD EPYC, Intel Xeon).", "HSE06 single point, 4 runs (177 atoms): 838 to 1,922 s each on 16 vCPUs (AMD EPYC, Intel Xeon)."]}